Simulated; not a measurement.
{"property": "migration barrier of a dopant or an impurity", "host": "TiSi2", "host_structure": "C54", "guest": "F", "defect": "interstitial F", "definition": "The highest point of the lowest path that was found on which the guest can travel without end in at least one direction, counted from the defect's lowest form (a form is a relaxed local minimum). As for diffusion in equilibrium, the path needn't pass through that form, though a guest that starts there has to get out of it first. The guest may take a host atom's site while that atom stays beside it (within 3.3 Å for the lowest form, unless the path has a lower one, and about 4.7 Å on the way). It leaves out the energy to form the defect, and any trapping at others.", "method": "Plane-wave PAW DFT in our DFT code, on the host's r²SCAN lattice, with the supercell fixed and all atoms free. Forms were relaxed from many starts and joined by climbing-image elastic bands, in r²SCAN at 420 eV, in 96 sites with 2×2×2 k-points. In all it took 32 relaxations and 32 bands in r²SCAN. r²SCAN's barrier is from single points on the deciding structures, at 520 eV with 4×4×4 k-points. It has no spin polarisation. There is no zero-point, thermal, spin–orbit or added dispersion term.", "known_errors": "r²SCAN missed 13 measured barriers of H, C, N and O in elemental metals by 0.18 eV on average (at worst 0.60 too high). No compound was checked. The search can miss a lower form or path. A second one, with other random starts and twice the effort, moved 3 of 97 barriers by over 0.1 eV. VASP, on the same structures, came within 0.02 eV of 18 r²SCAN barriers of closed-shell defects in hosts with a gap, on average, and 0.11 at worst.", "migration_barrier_eV": {"r2SCAN": 0.33}, "r2SCAN_barrier_is_for_travel": "along [3 0 -1]", "directions": {"about": "These are r²SCAN's as relaxed, and those by extent count from form A. Directions and planes are in the conventional cell, and stand for their equivalents, which together may span more dimensions than one path does. All but the lowest had a lighter search, and so are upper bounds.", "r2SCAN_barriers_by_extent_of_travel_eV": {"along [3 0 -1]": 0.35, "within the (0 1 0) plane": 0.48, "in all three dimensions": 0.57}}, "path": {"about": "Structures and energies here are r²SCAN's as relaxed, before the final single points, and energies count from form A. A letter stands for all of a form's copies by symmetry, and a hop may be taken either way. Up to five of the lowest forms are listed, with those on the path. Other atoms than those named may lie well off their sites.", "forms": {"A": {"r2SCAN_energy_eV": 0.0, "is": "F between the sites. Nearest to the guest are 1 Si at 1.73 Å and 2 Ti at 1.96 to 2.14 Å."}, "B": {"r2SCAN_energy_eV": 0.02, "is": "F between the sites. Nearest to the guest are 1 Si at 1.76 Å and 1 Si at 2.16 Å."}, "C": {"r2SCAN_energy_eV": 0.15, "is": "F between the sites. Nearest to the guest are 1 Si at 1.73 Å and 2 Ti at 1.98 to 2.06 Å."}, "D": {"r2SCAN_energy_eV": 1.27, "is": "F 0.7 Å from a site of Si, with a displaced Si atom 2.5 Å from it. Nearest to the guest are 1 Ti at 1.95 Å and 1 Ti at 2.23 Å."}}, "hops": [{"hop": 1, "between": ["B", "A"], "largest_moves": "F by 1.4 Å", "r2SCAN_energies_along_it_eV": [0.02, 0.09, 0.2, 0.08, 0.0]}, {"hop": 2, "between": ["A", "C"], "largest_moves": "F by 1.5 Å", "r2SCAN_energies_along_it_eV": [0.0, 0.14, 0.35, 0.27, 0.2, 0.15], "is_the_highest": true}, {"hop": 3, "between": ["C", "C"], "largest_moves": "F by 0.8 Å", "r2SCAN_energies_along_it_eV": [0.15, 0.19, 0.21, 0.19, 0.15]}], "a_sequence_of_hops_that_repeats": [1, 1, 2, 3, 2], "at_the_highest_saddle": "Nearest to the guest are 2 Ti at 1.95 to 2.05 Å and 2 Si at 2.05 to 2.11 Å."}, "r2SCAN_as_relaxed_by_sites_in_the_supercell_eV": {"96": 0.35}, "structures": {"about": "The cells are the host's r²SCAN ones. The atoms are those within 4.5 Å of the guest, in Å from it, as r²SCAN relaxed them. The saddle needn't lie beside the lowest form.", "space_group": "Fddd (70)", "conventional_cell_ang": [[4.78, 0.0, 0.0], [0.0, 8.231, 0.0], [0.0, 0.0, 8.519]], "supercell_ang": [[0.0, 8.231, -8.519], [0.0, -8.231, -8.519], [-9.56, 8.231, 0.0]], "lowest_form": ["F 0.00 0.00 0.00", "Si -1.53 -0.80 0.06", "Ti 1.60 1.07 0.38", "Ti 0.36 -1.11 -1.79", "Si 1.61 -2.06 0.36", "Si 0.36 1.88 -1.85", "Si -0.92 2.49 0.39", "Si 0.41 0.27 2.64", "Si -2.19 0.36 -1.89", "Si 2.73 0.25 -1.77", "Ti -0.87 -3.22 0.36", "Si 0.30 -2.34 2.46", "Ti -2.10 -1.11 2.48", "Ti -3.29 0.97 0.35", "Si -2.03 1.64 2.47", "Si -2.07 -2.49 -1.78", "Ti 2.70 -1.09 2.48", "Ti 0.34 3.00 2.48", "Si 3.92 -0.39 0.36", "Si -3.49 -1.98 0.43", "Ti -2.05 3.03 -1.77", "Si 2.76 -2.43 -1.78", "Si 2.76 1.71 2.51", "Si 1.52 3.80 0.37", "Ti -0.85 0.98 -3.91", "Si 1.53 -0.36 -3.90", "Si 0.35 -3.89 -1.78", "Si -0.87 -1.81 -3.90", "Ti 2.73 3.04 -1.76"], "highest_saddle": ["F 0.00 0.00 0.00", "Ti 0.95 1.68 0.30", "Ti -0.32 -0.65 -1.91", "Si 0.89 -1.81 0.36", "Si -2.09 -0.28 0.02", "Si -0.28 0.76 2.54", "Si 2.09 0.76 -1.88", "Si -0.33 2.25 -1.88", "Si -0.38 -1.86 2.42", "Ti -1.54 -2.77 0.29", "Si -1.54 2.82 0.28", "Si 3.22 0.11 0.29", "Ti 2.06 -0.63 2.44", "Si 2.07 -1.88 -1.84", "Si -2.75 0.87 -1.93", "Ti -2.73 -0.61 2.41", "Si -2.72 -2.01 -1.87", "Si -0.31 -3.41 -1.86", "Si 2.10 2.19 2.45", "Si 0.87 0.12 -3.99", "Ti -3.92 1.45 0.28", "Si -2.71 2.16 2.41", "Ti 3.27 -2.67 0.29", "Ti -0.32 3.49 2.40", "Si 0.86 -4.20 0.28", "Si -4.08 -1.48 0.35", "Si 3.31 2.82 0.28", "Si 0.86 4.33 0.29", "Ti 2.07 3.52 -1.83", "Si -1.54 -1.33 -3.99"]}, "warnings_in_any_run_including_those_set_aside": {"cutoff_below_recommended": "The cutoff of 420 eV is below the recommended 500 eV.", "neb_end_point": "The last end point is at least 0.147 eV higher than another geometry on the same side of the energy maximum, so the barrier from this end point is underestimated.", "changed_orbitals": "An atom's p, d or f electrons moved to other orbitals or atoms between two SCF runs."}, "run_times": ["a stretch of the search, which is many r²SCAN relaxations and elastic bands, in our DFT code, 3 runs (97 atoms): 701 to 6,470 s each on 16 vCPUs (AMD EPYC).", "r²SCAN single point, at the higher cutoff and on the finer mesh, in our DFT code, 7 runs (97 atoms): 150 to 206 s each on 16 vCPUs (AMD EPYC)."]}